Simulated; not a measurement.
{"step": "BH* → B* + H*", "face": "Ru(10-15)", "about": "Part of a network of reactions for the thermal atomic layer deposition of Ru on itself. The slab was cut from the crystal at rev-vdW-DF2's lattice (a = 2.711, c = 4.276 Å), and is 7.2 Å thick, with its lowest 50% of atoms held. It has narrow (0001) terraces, between steps of both close-packed sorts. In rev-vdW-DF2's tests of this slab with Cl, CO and an adatom, a finer k-mesh than the energies' moved an energy of adsorption by up to 0.01 eV (0.6%), a wider cell (where the site was the same) by 0.01 eV (0.6%), and more held layers by 0.13 eV (7.0%), where the percentages are of those energies' mean size.", "method": "Plane-wave PAW DFT in our DFT code. rev-vdW-DF2 made the structures and vibrations, from starts that learned potentials proposed, and r²SCAN+rVV10, optB88-vdW and RPBE are single points on those structures. optB88-vdW is close kin to rev-vdW-DF2, so their agreement shows little, and RPBE has no dispersion, so it binds large fragments too weakly. A star marks what is adsorbed. Each fragment is alone in its cell on a clean face, where a film that grows is crowded and rough. Energies are electronic, with no zero-point energy unless they say so. The slab is Ru80, with its lowest 40 atoms held, in a cell of 1.35 nm² by 22.5 Å, with a dipole correction. Its k-mesh is 2×2 shifted for structures and 3×3 for energies, which are extrapolated from a Gaussian smearing of 0.2 eV. Each energy had a search for lower electronic states. rev-vdW-DF2's also tested for a magnet, and the other methods have spin only where it found one. Wavenumbers are with the slab held still, so by the reduced mass the stretch of a bond to one of its atoms is too low, by up to about half where that atom is much the lighter. Reactants and products are each at their lowest found, and apart, from runs that aren't among those timed here. Atoms count as bonded within 1.22 times the sum of their covalent radii plus 0.1 Å, and hollows of different stacking aren't told apart.", "search": "The learned potential PET-MAD began 18 scans and 40 guesses with the bonds half made, and refined the lowest, which it also tried at 24 other places. Another learned potential climbed from 32 copies of the lowest tops. DFT tried 2 of the lowest paths, and a lower one may exist. Moves between sites and conformers are taken to be faster than the step. One calculator jumped between all these structures, which is the likely cause of any warning on its trajectory's energy.", "known_errors": ["Against 15 barriers of small molecules on Ru, Rh, Ir and NiAl, derived from measurements (three are those of functionals that match molecular beams, one of them RPBE), the mean absolute error was 0.41 eV (46% of the mean size) in rev-vdW-DF2, 0.50 (55%) in r²SCAN+rVV10, 0.35 (39%) in optB88-vdW and 0.16 (18%) in RPBE. On average rev-vdW-DF2 put the 7 from the gas 0.56 eV (77%) too low, the 5 splittings on the surface 0.29 eV (31%) too low and the 3 recombinations 0.28 eV (22%) too high. In rev-vdW-DF2, 29 differences between them of over 0.2 eV (0.87 on average) were 58% off, and 86% had the right sign. So rev-vdW-DF2 missed our pass mark (0.2 eV and 25%, with differences under 50% off and 85% right in sign). RPBE met it. Trends between faces are barely tested. No measured case had a halogen, a precursor or a large ligand, or was on Mo or a silicide.", "A random 162 steps were searched again on PET-MAD alone, about three times as hard and from another seed. In rev-vdW-DF2 its top was over 0.1 eV lower (about 14% of a typical barrier) in 24, and that much higher in 11. Only 10 of the lower ones were converged saddles that lead to the products, and those were at most 0.5 eV lower.", "As a test of the program alone, VASP made r²SCAN+rVV10 single points on the same structures for 1099 steps of smaller fragments without spin. Its barriers differed from our DFT code's by a mean 0.004 eV (0.6% of their mean size), and by at most 0.03."], "outcome": "The top is a saddle that was converged on DFT's forces, with a negative curvature along its mode. DFT relaxations from its two sides gave the structures before and after it. Those could stop at 0.05 eV/Å, so either may be a shelf and no true minimum.", "top_above_the_reactants_eV": {"rev-vdW-DF2": 0.17, "r²SCAN+rVV10": 0.13, "optB88-vdW": 0.18, "RPBE": 0.18, "range": "0.05 eV, 30% of their mean size (0.05 eV without RPBE)"}, "reaction_energy_eV": {"rev-vdW-DF2": -0.26, "r²SCAN+rVV10": -0.33, "optB88-vdW": -0.25, "RPBE": -0.26, "range": "0.08 eV, 29% of their mean size (0.08 eV without RPBE)", "signs": "agree"}, "rates": {"about": "By transition-state theory, at kT/h over the highest in free energy of the top and the two sides, with no tunnelling, diffusion or count of equivalent paths. Where two fragments meet, a constant is per site, and is to be multiplied by both coverages. The adsorbate's atoms vibrate harmonically on a rigid slab, with imaginary modes and those under 50 cm⁻¹ raised to that, which understates the entropy of what is loosely bound.", "°C": [200, 300, 400], "forward": {"rev-vdW-DF2_zero_point_change_to_the_top_eV": -0.03, "rev-vdW-DF2_prefactor_over_the_top_at_300_°C_per_s": "7.1e+12", "log10_rate_constant_per_s": {"rev-vdW-DF2": [11.4, 11.7, 11.9], "r²SCAN+rVV10": [11.8, 12.0, 12.2], "optB88-vdW": [11.3, 11.6, 11.8], "RPBE": [11.3, 11.6, 11.8], "range": [0.5, 0.4, 0.4], "range_without_RPBE": [0.5, 0.4, 0.4]}}, "backward": {"rev-vdW-DF2_zero_point_change_to_the_top_eV": -0.03, "rev-vdW-DF2_prefactor_over_the_top_at_300_°C_per_s": "9.3e+12", "log10_rate_constant_per_s": {"rev-vdW-DF2": [8.7, 9.5, 10.0], "r²SCAN+rVV10": [8.3, 9.2, 9.8], "optB88-vdW": [8.6, 9.4, 10.0], "RPBE": [8.6, 9.4, 10.0], "range": [0.4, 0.3, 0.2], "range_without_RPBE": [0.4, 0.3, 0.2]}}}, "in_rev-vdW-DF2": {"apart": {"BH*": "B to 4 Ru; H to 1 Ru", "B*": "B to 4 Ru", "H*": "H to 2 Ru"}, "along_the_path": {"before": {"eV_against_the_top_on_the_structures_mesh": -0.17, "parting_B1–H2_Å": 1.33, "bonded": "B to 4 Ru; H to 1 Ru"}, "top": {"eV_against_the_top_on_the_structures_mesh": 0.0, "parting_B1–H2_Å": 1.89, "bonded": "B to 5 Ru; H to 1 Ru"}, "after": {"eV_against_the_top_on_the_structures_mesh": -0.46, "parting_B1–H2_Å": 3.29, "bonded": "B to 5 Ru; H to 2 Ru"}}, "at_the_top": {"bonds_to_the_slab_Å": {"B1–Ru(s)": [2.07, 2.11, 2.11, 2.11, 2.62], "H2–Ru(s)": [1.65]}, "bader_charge_e": -0.17, "bader_charges_e": {"B1": -0.03, "H2": -0.14}, "work_function_eV": {"clean": 4.87, "with_it": 4.97}, "d_band_centre_of_the_bonded_atoms_when_clean_eV": -1.53, "largest_move_of_a_slab_atom_Å": 0.11, "wavenumbers_cm-1": "486i 365 386 485 534 1791", "structure_Å": "B1 0.00 0.00 -0.10; H2 0.40 1.28 1.23; Ru(s) 1.44 0.13 -2.28; Ru(s) -0.92 1.29 -1.50; Ru(s) -0.62 -1.49 -1.47; Ru(s) 1.40 1.53 -0.06; Ru(s) 1.69 -1.26 -0.09"}}, "run_times": ["a search for a fragment's poses with the learned potential PET-MAD (82 atoms): 280 s on 16 vCPUs (Intel Xeon).", "a search for a step's saddles with the learned potential PET-MAD (82 atoms): 497 s on 16 vCPUs (AMD EPYC).", "rev-vdW-DF2 search for a saddle and its ends in our DFT code, with the learned potential PET-MAD choosing the steps (82 atoms): 1,659 s on 16 vCPUs (Intel Xeon).", "rev-vdW-DF2 relaxation of a slab in our DFT code (80 atoms): 45 s on 16 vCPUs (AMD EPYC).", "rev-vdW-DF2 single point on a slab in our DFT code, with a search for lower electronic states, 3 runs (80 to 82 atoms): 29 to 764 s each on 16 vCPUs (AMD EPYC, Intel Xeon).", "r²SCAN+rVV10 single point on a slab in our DFT code, with a search for lower electronic states, 2 runs (80 to 82 atoms): 156 to 400 s each on 16 vCPUs (AMD EPYC).", "optB88-vdW single point on a slab in our DFT code, with a search for lower electronic states, 2 runs (80 to 82 atoms): 52 to 54 s each on 16 vCPUs (AMD EPYC).", "RPBE single point on a slab in our DFT code, with a search for lower electronic states, 2 runs (80 to 82 atoms): 37 to 71 s each on 16 vCPUs (AMD EPYC, Intel Xeon).", "searches for saddles and their ends with a learned potential, and not DFT (82 atoms): 15 s on one shared H100.", "rev-vdW-DF2 force constants of an adsorbate by finite differences in our DFT code (82 atoms): 427 s on 16 vCPUs (AMD EPYC)."]}